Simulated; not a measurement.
{"formula": "MgZn2As2", "space_group": "P-3m1", "property": "Seebeck coefficient against doping and temperature", "of": {"carriers": "electrons"}, "method": {"name": "Boltzmann equation at a constant relaxation time, on r²SCAN's bands with spin–orbit coupling", "program": "The DFT code and BoltzTraP2 26.3.1", "known_error": "In our tests on 18 doped crystals with gaps under 1 eV in r²SCAN, it missed 76 measured coefficients by 24 μV/K in the median, and nine in ten by under 100."}, "notes": ["BoltzTraP2 interpolated the bands from 474 k-points that symmetry leaves distinct, and misses further points near the edges by about 1 meV.", "The undoped values hang on the gap, and the coefficient above all on the assumption that electrons and holes have the same relaxation time. At 300 K they hold only for a perfect crystal, since a real one's defects can outnumber so few carriers.", "Each mass is that of one parabolic band with as many electrons and the same conductivity or Seebeck coefficient. Those are of the electrons alone, and count the undoped crystal's own among them.", "The values without an axis are for grains of all orientations side by side.", "While one sign of carrier conducts, the coefficient depends on how the relaxation time changes with energy, and not on its length. The second set of values has scattering in proportion to the density of states, which in doped crystals missed measurements by more, nearly always falling short, and sometimes had the wrong sign.", "The highest power factor is sought among the dopings of 10¹⁷ to 10²¹ per cm³ that give the coefficient the carriers' own sign, and leave the Fermi level within 0.5 eV of the gap.", "Doping only moves the Fermi level in the static crystal's bands, which is crude at 10²¹ per cm³. Phonon drag and polarons are left out, and whether the crystal can be so doped or so heated isn't calculated."], "caution": "Some of these results are doubtful; see the notes after them.", "structure": {"cell": {"a": 4.05, "c": 6.688}, "sites": [["Mg", "1a", 0, 0, 0], ["Zn", "2d", "1/3", "2/3", 0.3732], ["As", "2d", "1/3", "2/3", 0.7605]], "relaxed_in": "r²SCAN", "starting_structure": "a calculated one, made by putting other elements into a structure from the Materials Project or the Crystallography Open Database and relaxing it with the learned potential PET-OMat"}, "values": {"net_doping_per_cm3": [1e+18, 1e+19, 1e+20, 1e+21], "seebeck_coefficient_microvolt_per_K": {"300 K": [-445, -251, -92, -31], "600 K": [-390, -338, -160, -58], "900 K": [-240, -306, -211, -83]}, "seebeck_coefficient_with_scattering_by_density_of_states_microvolt_per_K": {"300 K": [-392, -203, -58, -5], "600 K": [-371, -284, -110, -15], "900 K": [-250, -271, -149, -30]}, "seebeck_coefficient_by_axis_microvolt_per_K": {"a": {"300 K": [-446, -252, -93, -37], "600 K": [-383, -341, -164, -66], "900 K": [-234, -308, -219, -92]}, "c": {"300 K": [-443, -249, -89, -15], "600 K": [-405, -332, -152, -34], "900 K": [-250, -302, -195, -55]}}, "conductivity_over_relaxation_time_1e18_per_ohm_m_s": {"300 K": [0.15, 1.5, 14, 100], "600 K": [0.24, 1.4, 13, 99], "900 K": [1.2, 1.9, 12, 96]}, "conductivity_over_relaxation_time_by_axis_1e18_per_ohm_m_s": {"a": {"300 K": [0.14, 1.4, 13, 110], "600 K": [0.24, 1.3, 13, 110], "900 K": [1.3, 1.9, 12, 110]}, "c": {"300 K": [0.16, 1.6, 15, 78], "600 K": [0.25, 1.5, 13, 75], "900 K": [1.2, 1.9, 12, 72]}}, "undoped_seebeck_coefficient_microvolt_per_K": {"300 K": -485, "600 K": -297, "900 K": -225}, "undoped_seebeck_coefficient_with_scattering_by_density_of_states_microvolt_per_K": {"300 K": -449, "600 K": -318, "900 K": -243}, "undoped_seebeck_coefficient_by_axis_microvolt_per_K": {"a": {"300 K": -428, "600 K": -279, "900 K": -219}, "c": {"300 K": -599, "600 K": -332, "900 K": -238}}, "undoped_conductivity_over_relaxation_time_1e18_per_ohm_m_s": {"300 K": 0.0012, "600 K": 0.17, "900 K": 1.2}, "undoped_conductivity_over_relaxation_time_by_axis_1e18_per_ohm_m_s": {"a": {"300 K": 0.0012, "600 K": 0.17, "900 K": 1.2}, "c": {"300 K": 0.0012, "600 K": 0.18, "900 K": 1.2}}, "undoped_carriers_of_each_sign_per_cm3": {"300 K": 6300000000000000.0, "600 K": 1e+18, "900 K": 7.3e+18}, "fermi_level_above_the_conduction_band_bottom_eV": {"300 K": [-0.07, 0.0, 0.1, 0.41], "600 K": [-0.17, -0.07, 0.08, 0.4], "900 K": [-0.18, -0.14, 0.04, 0.39]}, "conductivity_mass_in_electron_masses": {"300 K": [0.19, 0.19, 0.21, 0.28], "600 K": [0.21, 0.21, 0.22, 0.29], "900 K": [0.22, 0.22, 0.23, 0.29]}, "seebeck_mass_in_electron_masses": {"300 K": [0.68, 0.69, 0.7, 1.0], "600 K": [0.71, 0.71, 0.72, 0.98], "900 K": [0.75, 0.75, 0.77, 0.97]}, "highest_power_factor_over_relaxation_time_1e10_W_per_m_K2_s": {"300 K": 12, "600 K": 34, "900 K": 68}, "doping_at_that_power_factor_per_cm3": {"300 K": 5e+19, "600 K": 2e+20, "900 K": 6e+20}, "seebeck_coefficient_at_that_power_factor_microvolt_per_K": {"300 K": -134, "600 K": -128, "900 K": -102}, "gap_of_these_bands_eV": 0.4}, "ground_state": {"method": "r²SCAN", "program": "dft", "energy_above_hull_meV_per_atom": 0, "magnetic_order": "none"}, "notes_on_the_results": {"notes": ["The undoped crystal's own electrons and holes change the coefficient by 10 μV/K or more up to 10¹⁸ per cm³ at 600 K and up to 10¹⁹ at 900 K, and the second set's often at heavier doping and lower temperature too. Those values hang on the gap, and on giving electrons and holes the same relaxation time. r²SCAN usually makes a gap too narrow. HSE06 gives these bands a gap of 0.58 eV.", "The bands have a gap of 0.40 eV, against a gap of 0.49 eV without spin–orbit coupling.", "Within 0.3 eV of their bottom, the conduction bands have minima at a point near k = (0.41, 0, 0.35) (6 valleys). Here k is in the reciprocal axes of the conventional cell. Valleys with a barrier of under 15 meV between them count as one.", "The remaining notes are on the crystal's structure and ground state.", "In r²SCAN, a gap as narrow as this crystal's is often half the real one, or less."]}, "run_times": {"this_property": ["r²SCAN+SOC single point with band energies, 4 runs (5 atoms, 240 k-points): from 13 s (bands at 54 k-points) to 19 s (bands at 162 k-points) on 16 vCPUs (Intel Xeon), summing to 61 s.", "BoltzTraP2, band interpolation and Boltzmann transport (5 atoms, 6 bands, 474 irreducible k-points): 21 s on 4 vCPUs (AMD EPYC).", "BoltzTraP2, band interpolation and search for valleys (5 atoms, 6 bands, 474 irreducible k-points): 19 s on 4 vCPUs (AMD EPYC).", "Together these used 19 vCPU-minutes."]}}